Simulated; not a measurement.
{"material": "RhSn on ZnS(110)", "family": "metallic compounds on III–V and II–VI semiconductors", "design": {"semiconductor": "ZnS", "face": "(110)", "contact": "RhSn"}, "name": "RhSn on ZnS(110)", "semiconductor": "ZnS", "semiconductor_face": "(110)", "contact": "RhSn", "contact_structure": "relaxed from COD 1538742", "contact_space_group": "P2_13", "spin": "none, so any magnetic order is left out", "terminating_element": null, "segregated_element": null, "method": "Periodic cells of alternating semiconductor and contact, each with two interfaces and its own orientation of the contact, which takes the strain. The learned potential PET-MAD chose each cell's endings and arrangement. Our DFT code then relaxed all but the semiconductor's middle in r²SCAN (PAW, 480 eV). A barrier joins r²SCAN's Fermi level to the bulk's HSE06 band edges through the electrostatic potential in that middle, with spin–orbit coupling in the valence edge. It and the interface energy are means of the cell's two interfaces. The interface energy is against the bulk semiconductor and the strained contact, whose strain energy is the learned potential's, at the chemical potentials given, which are in the middle of any range that is left free, and against the pure element for any added atoms. That with no reservoir has each cell at the potentials that favour it least, of those that the two crystals allow. A relaxation has settled once its forces are under 0.12 eV/Å and the next step promises under 0.03 eV, or once they are under 0.35 eV/Å and two steps have gained under 0.03 eV.", "check_against_measurements": {"summary": "This method failed its comparison with measurements on such contacts. Against 47 published barriers of cleanly laid contacts on III–V crystals, nearly all pure metals and two on an antimony-covered face, it was 0.30 eV off (root mean square), and 0.19 eV too low on average. The difference between two contacts on one crystal was 0.22 eV off, which is worse than the 0.17 eV of predicting none, though the difference between two semiconductors under one metal did beat that. These compounds, the ordered alloys and interface energies are unchecked. So these values are this method's, and aren't known to be a real contact's.", "properties": {}}, "notes": ["every interface is clean and at 0 K; the search lets the outer 3 to 4 Å of each crystal mix, which for a reactive metal can take up most or all of the contact, as that may be only 11 Å thick", "the search is short and can miss the lowest arrangement, and the barriers have no image lowering or band bending", "the k-mesh is shifted to leave out the zone's centre, so states at a band's very edge aren't sampled; a negative barrier means that the Fermi level lies in the band, and its size is rough", "VASP supplied the band edges' small steps from the k-mesh to the true extrema, and the spin–orbit shift", "the comparison with measurements above has no II–VI crystal; in a separate one, electron barriers on ZnS, ZnTe and CdTe were nearly 0.4 eV too low"], "electron_barrier_eV": 1.73, "hole_barrier_eV": 1.63, "hse06_band_gap_eV": 3.36, "interface_energy_J_per_m2": 1.29, "interface_energy_with_no_reservoir_J_per_m2": 1.47, "values_are": "means over the cells", "cells_without_a_result": 0, "barrier_standard_error_eV": 0.08, "barrier_standard_error_is": "from the difference between a cell's two interfaces", "chemical_potentials_against_the_elements_eV": {"Zn": -0.98, "S": -0.98, "Rh": -0.52, "Sn": -0.52}, "cells": [{"contact_face": "(100)", "contact_strains_percent": [4.5, -1.4], "area_angstrom2": 82.1, "formula": "Rh28S52Sn30Zn52", "electron_barrier_eV": 1.69, "hole_barrier_eV": 1.66, "interface_energy_J_per_m2": 1.23, "k_mesh": [6, 2, 1], "largest_force_eV_per_angstrom": 0.038, "relaxation_settled": true, "thickest_mixed_layer_angstrom": 0.0, "contact_atoms": 58, "contact_atoms_over_3.6_angstrom_from_the_semiconductors": 38, "structure_from_the_learned_potential": {"lattice_angstrom": [[0.0, 5.388, 0.0], [-15.24, 0.0, 0.0], [-0.613, -2.702, 38.043]], "species": ["Sn", "Sn", "Sn", "Rh", "Rh", "Rh", "Rh", "Rh", "Sn", "Rh", "Sn", "Sn", "Rh", "Rh", "Sn", "Sn", "Sn", "Zn", "S", "Zn", "S", "Zn", "S", "S", "Zn", "S", "S", "Zn", "S", "S", "Zn", "Zn", "Zn", "Zn", "Zn", "Zn", "Zn", "S", "S", "S", "S", "S", "S", "S", "S", "Zn", "Zn", "Zn", "Zn", "S", "S", "S", "S", "Zn", "Zn", "Zn", "Zn", "S", "S", "S", "S", "Zn", "Zn", "Zn", "Zn", "S", "S", "S", "S", "Zn", "Zn", "Zn", "Zn", "S", "S", "S", "S", "Zn", "Zn", "Zn", "Zn", "S", "S", "S", "S", "Zn", "Zn", "Zn", "Zn", "S", "S", "S", "S", "Zn", "Zn", "Zn", "Zn", "S", "S", "S", "S", "Zn", "Zn", "Zn", "Zn", "Zn", "Zn", "Zn", "S", "S", "Zn", "S", "S", "Zn", "S", "S", "Zn", "S", "Zn", "S", "Zn", "Sn", "Sn", "Sn", "Rh", "Rh", "Sn", "Sn", "Rh", "Sn", "Rh", "Rh", "Rh", "Rh", "Rh", "Sn", "Sn", "Sn", "Sn", "Sn", "Sn", "Rh", "Rh", "Rh", "Rh", "Rh", "Rh", "Sn", "Sn", "Sn", "Sn", "Sn", "Sn", "Rh", "Rh", "Rh", "Rh", "Rh", "Rh", "Sn", "Sn", "Sn"], "cartesian_positions_angstrom": [[-0.167, 3.073, -16.039], [-5.239, 3.054, -15.998], [-10.226, 3.08, -15.998], [-14.456, 0.397, -16.0], [-9.307, 0.284, -15.946], [-4.223, 0.2, -15.875], [-11.91, 1.489, -14.61], [-6.796, 1.521, -14.501], [-12.834, 4.093, -14.437], [-1.848, 1.573, -14.319], [-2.617, 4.14, -14.317], [-7.629, 4.185, -14.079], [-0.105, 4.261, -13.639], [-10.375, 4.208, -13.571], [-9.447, 1.356, -13.479], [-14.489, 1.377, -13.459], [-4.408, 1.157, -13.377], [-1.95, 2.551, -11.779], [-3.862, 4.155, -11.613], [-5.688, 2.677, -11.452], [-11.447, 4.044, -11.39], [-13.328, 2.68, -11.335], [-7.523, 4.066, -11.314], [-0.05, 3.937, -11.292], [-9.465, 2.852, -11.23], [-1.953, 1.382, -9.677], [-5.664, 1.366, -9.527], [-3.789, 5.36, -9.6], [-9.503, 1.338, -9.491], [-13.336, 1.312, -9.48], [-0.06, 5.436, -9.536], [-11.418, 5.404, -9.496], [-7.56, 5.432, -9.454], [-1.912, 2.682, -7.709], [-5.69, 2.712, -7.62], [-13.353, 2.71, -7.606], [-9.517, 2.7, -7.588], [-3.795, 4.058, -7.664], [-0.021, 4.054, -7.642], [-11.427, 4.033, -7.61], [-7.607, 4.043, -7.59], [-13.344, 1.348, -5.711], [-9.524, 1.341, -5.701], [-5.7, 1.354, -5.72], [-1.907, 1.369, -5.755], [-11.438, 0.004, -5.711], [-7.606, 0.012, -5.699], [-3.793, -0.002, -5.732], [-0.017, -0.003, -5.723], [-11.43, 4.041, -3.81], [-7.62, 4.041, -3.81], [-3.81, 4.041, -3.81], [0.0, 4.041, -3.81], [-9.525, 2.694, -3.81], [-5.715, 2.694, -3.81], [-1.905, 2.694, -3.81], [-13.335, 2.694, -3.81], [-9.525, 1.347, -1.905], [-5.715, 1.347, -1.905], [-1.905, 1.347, -1.905], [-13.335, 1.347, -1.905], [-7.62, 0.0, -1.905], [-3.81, 0.0, -1.905], [0.0, 0.0, -1.905], [-11.43, 0.0, -1.905], [-7.62, 4.041, 0.0], [-3.81, 4.041, 0.0], [0.0, 4.041, 0.0], [-11.43, 4.041, 0.0], [-5.715, 2.694, 0.0], [-1.905, 2.694, 0.0], [-13.335, 2.694, 0.0], [-9.525, 2.694, 0.0], [-5.715, 1.347, 1.905], [-1.905, 1.347, 1.905], [-13.335, 1.347, 1.905], [-9.525, 1.347, 1.905], [-3.81, 0.0, 1.905], [0.0, 0.0, 1.905], [-11.43, 0.0, 1.905], [-7.62, 0.0, 1.905], [-3.81, 4.041, 3.81], [0.0, 4.041, 3.81], [-11.43, 4.041, 3.81], [-7.62, 4.041, 3.81], [-1.905, 2.694, 3.81], [-13.335, 2.694, 3.81], [-9.525, 2.694, 3.81], [-5.715, 2.694, 3.81], [-1.919, 1.352, 5.718], [-13.335, 1.339, 5.699], [-9.514, 1.346, 5.708], [-5.712, 1.367, 5.753], [-0.013, 0.01, 5.701], [-11.42, 0.003, 5.712], [-7.601, -0.004, 5.724], [-3.825, -0.003, 5.734], [-0.011, 4.039, 7.589], [-11.432, 4.029, 7.608], [-7.598, 4.05, 7.64], [-3.824, 4.054, 7.662], [-13.341, 2.695, 7.589], [-9.505, 2.705, 7.605], [-1.93, 2.708, 7.62], [-5.707, 2.678, 7.709], [-0.058, 5.426, 9.454], [-11.437, 5.395, 9.498], [-7.558, 5.428, 9.537], [-9.521, 1.305, 9.476], [-13.352, 1.329, 9.489], [-3.83, 5.354, 9.602], [-1.954, 1.358, 9.525], [-5.667, 1.375, 9.674], [-13.393, 2.841, 11.229], [-7.57, 3.928, 11.29], [-0.095, 4.055, 11.31], [-9.533, 2.668, 11.335], [-11.412, 4.031, 11.386], [-1.924, 2.665, 11.455], [-3.756, 4.141, 11.606], [-5.67, 2.541, 11.776], [-3.208, 1.155, 13.376], [-8.364, 1.368, 13.447], [-13.405, 1.346, 13.472], [-12.475, 4.206, 13.563], [-7.505, 4.259, 13.631], [-15.226, 4.179, 14.071], [-4.992, 4.137, 14.308], [-5.764, 1.572, 14.316], [-10.017, 4.089, 14.432], [-0.819, 1.52, 14.495], [-10.945, 1.488, 14.607], [-3.391, 0.198, 15.873], [-13.549, 0.274, 15.938], [-8.4, 0.39, 15.99], [-12.629, 3.074, 15.993], [-2.377, 3.05, 15.996], [-7.449, 3.067, 16.034], [-10.925, 0.36, 16.962], [-5.848, 0.415, 16.905], [-0.783, 0.326, 16.87], [-15.023, 2.89, 17.066], [-9.919, 2.948, 17.032], [-4.82, 2.936, 17.013], [-12.448, 4.1, 18.47], [-7.348, 4.128, 18.48], [-2.309, 4.144, 18.462], [-13.488, 1.278, 18.554], [-8.391, 1.318, 18.59], [-3.313, 1.314, 18.564], [-15.077, 4.014, 19.448], [-9.98, 3.974, 19.484], [-4.915, 4.009, 19.474], [-11.02, 1.402, 19.565], [-5.918, 1.446, 19.574], [-0.88, 1.43, 19.556], [-13.546, 0.254, 21.008], [-8.443, 0.194, 20.973], [-3.407, 0.242, 21.026], [-12.545, 3.05, 21.075], [-7.447, 3.016, 21.167], [-2.382, 3.108, 21.132]]}, "structure_relaxed_in_r2scan": {"lattice_angstrom": [[0.0, 5.388, 0.0], [-15.24, 0.0, 0.0], [-0.601, -2.698, 38.061]], "species": ["Sn", "Sn", "Sn", "Rh", "Rh", "Rh", "Rh", "Rh", "Sn", "Rh", "Sn", "Sn", "Rh", "Rh", "Sn", "Sn", "Sn", "Zn", "S", "Zn", "S", "Zn", "S", "S", "Zn", "S", "S", "Zn", "S", "S", "Zn", "Zn", "Zn", "Zn", "Zn", "Zn", "Zn", "S", "S", "S", "S", "S", "S", "S", "S", "Zn", "Zn", "Zn", "Zn", "S", "S", "S", "S", "Zn", "Zn", "Zn", "Zn", "S", "S", "S", "S", "Zn", "Zn", "Zn", "Zn", "S", "S", "S", "S", "Zn", "Zn", "Zn", "Zn", "S", "S", "S", "S", "Zn", "Zn", "Zn", "Zn", "S", "S", "S", "S", "Zn", "Zn", "Zn", "Zn", "S", "S", "S", "S", "Zn", "Zn", "Zn", "Zn", "S", "S", "S", "S", "Zn", "Zn", "Zn", "Zn", "Zn", "Zn", "Zn", "S", "S", "Zn", "S", "S", "Zn", "S", "S", "Zn", "S", "Zn", "S", "Zn", "Sn", "Sn", "Sn", "Rh", "Rh", "Sn", "Sn", "Rh", "Sn", "Rh", "Rh", "Rh", "Rh", "Rh", "Sn", "Sn", "Sn", "Sn", "Sn", "Sn", "Rh", "Rh", "Rh", "Rh", "Rh", "Rh", "Sn", "Sn", "Sn", "Sn", "Sn", "Sn", "Rh", "Rh", "Rh", "Rh", "Rh", "Rh", "Sn", "Sn", "Sn"], "cartesian_positions_angstrom": [[-0.167, 3.083, -16.047], [-5.232, 3.062, -16.013], [-10.245, 3.082, -16.008], [-14.464, 0.42, -15.998], [-9.307, 0.267, -15.92], [-4.245, 0.233, -15.883], [-11.915, 1.494, -14.633], [-6.776, 1.535, -14.501], [-12.848, 4.105, -14.453], [-1.845, 1.602, -14.323], [-2.624, 4.151, -14.362], [-7.623, 4.185, -14.138], [-0.131, 4.308, -13.671], [-10.388, 4.191, -13.559], [-9.475, 1.336, -13.481], [-14.478, 1.382, -13.437], [-4.385, 1.132, -13.358], [-1.929, 2.576, -11.792], [-3.864, 4.173, -11.587], [-5.678, 2.717, -11.406], [-11.45, 4.028, -11.358], [-13.335, 2.666, -11.285], [-7.556, 4.045, -11.341], [-0.029, 3.956, -11.314], [-9.492, 2.818, -11.224], [-1.939, 1.389, -9.674], [-5.672, 1.362, -9.519], [-3.784, 5.373, -9.584], [-9.503, 1.329, -9.465], [-13.332, 1.296, -9.434], [-0.058, 5.424, -9.534], [-11.412, 5.393, -9.483], [-7.566, 5.421, -9.481], [-1.91, 2.681, -7.709], [-5.693, 2.712, -7.616], [-13.351, 2.712, -7.587], [-9.513, 2.704, -7.576], [-3.796, 4.056, -7.657], [-0.02, 4.049, -7.629], [-11.424, 4.029, -7.593], [-7.606, 4.046, -7.596], [-13.345, 1.341, -5.702], [-9.521, 1.338, -5.698], [-5.7, 1.351, -5.719], [-1.908, 1.366, -5.753], [-11.436, 0.006, -5.705], [-7.605, 0.009, -5.701], [-3.793, -0.004, -5.73], [-0.02, -0.003, -5.719], [-11.43, 4.041, -3.81], [-7.62, 4.041, -3.81], [-3.81, 4.041, -3.81], [0.0, 4.041, -3.81], [-9.525, 2.694, -3.81], [-5.715, 2.694, -3.81], [-1.905, 2.694, -3.81], [-13.335, 2.694, -3.81], [-9.525, 1.347, -1.905], [-5.715, 1.347, -1.905], [-1.905, 1.347, -1.905], [-13.335, 1.347, -1.905], [-7.62, 0.0, -1.905], [-3.81, 0.0, -1.905], [0.0, 0.0, -1.905], [-11.43, 0.0, -1.905], [-7.62, 4.041, 0.0], [-3.81, 4.041, 0.0], [0.0, 4.041, 0.0], [-11.43, 4.041, 0.0], [-5.715, 2.694, 0.0], [-1.905, 2.694, 0.0], [-13.335, 2.694, 0.0], [-9.525, 2.694, 0.0], [-5.715, 1.347, 1.905], [-1.905, 1.347, 1.905], [-13.335, 1.347, 1.905], [-9.525, 1.347, 1.905], [-3.81, 0.0, 1.905], [0.0, 0.0, 1.905], [-11.43, 0.0, 1.905], [-7.62, 0.0, 1.905], [-3.81, 4.041, 3.81], [0.0, 4.041, 3.81], [-11.43, 4.041, 3.81], [-7.62, 4.041, 3.81], [-1.905, 2.694, 3.81], [-13.335, 2.694, 3.81], [-9.525, 2.694, 3.81], [-5.715, 2.694, 3.81], [-1.92, 1.349, 5.719], [-13.339, 1.336, 5.696], [-9.514, 1.34, 5.7], [-5.712, 1.365, 5.752], [-0.015, 0.007, 5.702], [-11.423, 0.004, 5.705], [-7.599, -0.004, 5.719], [-3.826, -0.005, 5.731], [-0.014, 4.043, 7.596], [-11.435, 4.026, 7.592], [-7.599, 4.046, 7.628], [-3.823, 4.053, 7.658], [-13.346, 2.701, 7.575], [-9.508, 2.71, 7.587], [-1.927, 2.708, 7.617], [-5.71, 2.677, 7.709], [-0.054, 5.417, 9.48], [-11.447, 5.389, 9.481], [-7.562, 5.42, 9.533], [-9.528, 1.293, 9.433], [-13.356, 1.325, 9.463], [-3.835, 5.369, 9.585], [-1.947, 1.359, 9.521], [-5.681, 1.384, 9.673], [-13.367, 2.813, 11.221], [-7.592, 3.95, 11.311], [-0.063, 4.042, 11.339], [-9.526, 2.66, 11.285], [-11.41, 4.024, 11.355], [-1.938, 2.709, 11.412], [-3.754, 4.167, 11.588], [-5.692, 2.57, 11.791], [-3.239, 1.123, 13.354], [-8.382, 1.376, 13.432], [-13.386, 1.33, 13.476], [-12.475, 4.186, 13.554], [-7.491, 4.301, 13.666], [-15.24, 4.181, 14.135], [-4.999, 4.145, 14.36], [-5.778, 1.597, 14.319], [-10.014, 4.1, 14.447], [-0.848, 1.533, 14.492], [-10.946, 1.489, 14.627], [-3.379, 0.23, 15.879], [-13.557, 0.262, 15.915], [-8.399, 0.416, 15.992], [-12.617, 3.076, 16.002], [-2.392, 3.057, 16.008], [-7.456, 3.078, 16.042], [-10.915, 0.367, 16.979], [-5.847, 0.424, 16.914], [-0.78, 0.339, 16.893], [-15.016, 2.88, 17.063], [-9.927, 2.936, 17.052], [-4.827, 2.938, 17.028], [-12.442, 4.113, 18.465], [-7.357, 4.128, 18.483], [-2.32, 4.135, 18.462], [-13.483, 1.285, 18.557], [-8.377, 1.317, 18.605], [-3.305, 1.322, 18.58], [-15.089, 4.011, 19.448], [-9.983, 3.979, 19.496], [-4.921, 4.016, 19.475], [-11.025, 1.42, 19.588], [-5.905, 1.44, 19.591], [-0.869, 1.435, 19.571], [-13.539, 0.243, 21.002], [-8.449, 0.186, 20.99], [-3.399, 0.245, 21.026], [-12.55, 3.062, 21.074], [-7.447, 3.032, 21.161], [-2.378, 3.118, 21.142]]}}, {"contact_face": "(100)", "contact_strains_percent": [4.5, -1.4], "area_angstrom2": 82.1, "formula": "Rh36S52Sn36Zn51", "electron_barrier_eV": 1.83, "hole_barrier_eV": 1.53, "interface_energy_J_per_m2": 1.34, "rough_electron_barriers_at_the_semiconductors_upper_and_lower_faces_from_the_field_in_its_middle_eV": [1.69, 1.97], "k_mesh": [6, 2, 1], "largest_force_eV_per_angstrom": 0.063, "relaxation_settled": true, "thickest_mixed_layer_angstrom": 0.0, "contact_atoms": 72, "contact_atoms_over_3.6_angstrom_from_the_semiconductors": 49, "structure_from_the_learned_potential": {"lattice_angstrom": [[0.0, 5.388, 0.0], [-15.24, 0.0, 0.0], [-1.7, -1.681, 40.286]], "species": ["Sn", "Sn", "Rh", "Rh", "Sn", "Rh", "Rh", "Rh", "Rh", "Sn", "Sn", "Sn", "Rh", "Rh", "Sn", "Sn", "Sn", "Rh", "Zn", "Zn", "Zn", "S", "S", "S", "S", "S", "S", "S", "S", "Zn", "Zn", "Zn", "Zn", "Zn", "Zn", "Zn", "Zn", "S", "S", "S", "S", "S", "S", "S", "S", "Zn", "Zn", "Zn", "Zn", "S", "S", "S", "S", "Zn", "Zn", "Zn", "Zn", "S", "S", "S", "S", "Zn", "Zn", "Zn", "Zn", "S", "S", "S", "S", "Zn", "Zn", "Zn", "Zn", "S", "S", "S", "S", "Zn", "Zn", "Zn", "Zn", "S", "S", "S", "S", "Zn", "Zn", "Zn", "Zn", "S", "S", "S", "S", "Zn", "Zn", "Zn", "Zn", "S", "S", "S", "S", "Zn", "Zn", "Zn", "Zn", "Zn", "Zn", "S", "S", "Zn", "Zn", "S", "S", "S", "Zn", "S", "Zn", "S", "S", "Zn", "Zn", "Sn", "Sn", "Rh", "Sn", "Rh", "Rh", "Sn", "Sn", "Sn", "Rh", "Rh", "Rh", "Rh", "Rh", "Rh", "Sn", "Sn", "Sn", "Sn", "Sn", "Sn", "Rh", "Rh", "Rh", "Rh", "Rh", "Rh", "Sn", "Sn", "Sn", "Sn", "Sn", "Sn", "Rh", "Rh", "Rh", "Rh", "Rh", "Rh", "Sn", "Sn", "Sn", "Sn", "Sn", "Sn", "Rh", "Rh", "Rh", "Rh", "Rh", "Rh", "Sn", "Sn", "Sn"], "cartesian_positions_angstrom": [[-14.898, 4.476, -15.896], [-9.818, 4.412, -15.819], [-12.338, 5.499, -15.839], [-2.177, 5.437, -15.748], [-4.747, 4.404, -15.652], [-7.22, 5.414, -15.527], [-13.397, 2.846, -14.281], [-8.374, 2.72, -14.128], [-3.195, 2.699, -14.169], [-0.63, 1.841, -14.192], [-10.878, 1.834, -14.172], [-5.738, 1.675, -13.813], [-11.01, 4.532, -13.447], [-0.62, 4.547, -13.437], [-13.403, 0.202, -13.317], [-8.516, 5.492, -13.187], [-3.081, 5.498, -13.172], [-5.627, 4.284, -13.078], [-2.195, 2.692, -11.522], [-13.316, 2.61, -11.554], [-9.212, 2.7, -11.468], [-7.4, 4.21, -11.348], [-4.063, 4.09, -11.275], [-0.117, 3.847, -11.252], [-11.286, 3.84, -11.219], [-5.72, 1.538, -9.608], [-1.979, 1.33, -9.603], [-9.447, 1.332, -9.576], [-13.336, 1.287, -9.594], [-0.054, 5.399, -9.512], [-11.377, 5.404, -9.502], [-3.979, 5.514, -9.378], [-7.456, 5.514, -9.364], [-5.71, 2.683, -7.638], [-1.919, 2.693, -7.672], [-13.335, 2.676, -7.674], [-9.513, 2.7, -7.655], [-0.004, 4.03, -7.626], [-11.427, 4.033, -7.616], [-3.81, 4.054, -7.587], [-7.614, 4.049, -7.584], [-13.336, 1.355, -5.736], [-9.53, 1.359, -5.729], [-5.712, 1.354, -5.704], [-1.898, 1.362, -5.736], [-11.431, 0.004, -5.716], [-7.62, 0.017, -5.701], [-3.804, 0.017, -5.701], [-0.0, 0.0, -5.721], [-11.43, 4.041, -3.81], [-7.62, 4.041, -3.81], [-3.81, 4.041, -3.81], [0.0, 4.041, -3.81], [-9.525, 2.694, -3.81], [-5.715, 2.694, -3.81], [-1.905, 2.694, -3.81], [-13.335, 2.694, -3.81], [-9.525, 1.347, -1.905], [-5.715, 1.347, -1.905], [-1.905, 1.347, -1.905], [-13.335, 1.347, -1.905], [-7.62, 0.0, -1.905], [-3.81, 0.0, -1.905], [0.0, 0.0, -1.905], [-11.43, 0.0, -1.905], [-7.62, 4.041, 0.0], [-3.81, 4.041, 0.0], [0.0, 4.041, 0.0], [-11.43, 4.041, 0.0], [-5.715, 2.694, 0.0], [-1.905, 2.694, 0.0], [-13.335, 2.694, 0.0], [-9.525, 2.694, 0.0], [-5.715, 1.347, 1.905], [-1.905, 1.347, 1.905], [-13.335, 1.347, 1.905], [-9.525, 1.347, 1.905], [-3.81, 0.0, 1.905], [0.0, 0.0, 1.905], [-11.43, 0.0, 1.905], [-7.62, 0.0, 1.905], [-3.81, 4.041, 3.81], [0.0, 4.041, 3.81], [-11.43, 4.041, 3.81], [-7.62, 4.041, 3.81], [-1.905, 2.694, 3.81], [-13.335, 2.694, 3.81], [-9.525, 2.694, 3.81], [-5.715, 2.694, 3.81], [-1.902, 1.33, 5.696], [-13.327, 1.362, 5.74], [-9.537, 1.361, 5.738], [-5.722, 1.33, 5.695], [0.012, 0.001, 5.711], [-11.432, -0.0, 5.723], [-7.636, 0.001, 5.71], [-3.812, -0.01, 5.723], [-3.814, 3.997, 7.617], [-15.239, 4.022, 7.606], [-7.631, 4.026, 7.61], [-11.435, 4.11, 7.687], [-5.716, 2.67, 7.59], [-1.915, 2.666, 7.597], [-9.55, 2.714, 7.648], [-13.319, 2.712, 7.654], [-7.625, 5.41, 9.467], [-0.004, 5.401, 9.466], [-5.669, 1.235, 9.432], [-1.966, 1.222, 9.436], [-3.821, 5.181, 9.621], [-11.433, 0.169, 9.55], [-9.48, 1.466, 9.633], [-13.389, 1.458, 9.64], [-3.824, 3.713, 11.537], [-5.764, 2.368, 11.409], [-0.277, 4.142, 11.403], [-1.886, 2.381, 11.396], [-11.439, 4.213, 11.448], [-7.359, 4.172, 11.426], [-9.419, 2.996, 11.509], [-13.462, 2.981, 11.52], [-3.826, 0.813, 13.232], [-8.98, 1.035, 13.363], [-6.468, 5.525, 13.347], [-13.874, 0.989, 13.384], [-1.098, 5.462, 13.379], [-11.372, 5.334, 13.572], [-6.39, 2.796, 14.261], [-1.268, 2.749, 14.252], [-11.451, 2.743, 14.39], [-13.92, 3.778, 14.484], [-8.876, 3.82, 14.505], [-3.772, 3.784, 14.339], [-4.839, 1.075, 15.771], [-14.974, 1.113, 15.882], [-9.923, 1.086, 15.928], [-2.233, 5.461, 15.849], [-7.335, 5.491, 15.922], [-12.416, 5.44, 16.017], [-9.86, 3.662, 16.942], [-14.975, 3.661, 16.882], [-4.8, 3.664, 16.812], [-12.479, 2.631, 17.019], [-2.351, 2.608, 16.906], [-7.404, 2.612, 16.972], [-11.423, 5.302, 18.462], [-1.303, 5.311, 18.356], [-6.358, 5.288, 18.394], [-14.062, 0.982, 18.476], [-3.917, 0.972, 18.413], [-8.953, 0.966, 18.516], [-11.495, 2.742, 19.468], [-1.386, 2.747, 19.382], [-6.439, 2.754, 19.444], [-13.98, 3.818, 19.485], [-3.845, 3.812, 19.481], [-8.881, 3.804, 19.568], [-9.939, 1.114, 20.99], [-15.061, 1.124, 20.908], [-4.898, 1.108, 20.914], [-12.41, 5.436, 21.032], [-2.296, 5.449, 20.973], [-7.342, 5.45, 21.073], [-9.853, 3.661, 22.049], [-14.991, 3.702, 21.909], [-4.835, 3.662, 21.975], [-12.493, 2.629, 22.009], [-2.364, 2.616, 21.963], [-7.423, 2.583, 22.133], [-11.435, 5.327, 23.498], [-1.316, 5.382, 23.436], [-6.37, 5.261, 23.556], [-14.077, 1.01, 23.517], [-3.942, 0.986, 23.568], [-8.936, 0.914, 23.713]]}, "structure_relaxed_in_r2scan": {"lattice_angstrom": [[0.0, 5.388, 0.0], [-15.24, 0.0, 0.0], [-1.69, -1.633, 40.302]], "species": ["Sn", "Sn", "Rh", "Rh", "Sn", "Rh", "Rh", "Rh", "Rh", "Sn", "Sn", "Sn", "Rh", "Rh", "Sn", "Sn", "Sn", "Rh", "Zn", "Zn", "Zn", "S", "S", "S", "S", "S", "S", "S", "S", "Zn", "Zn", "Zn", "Zn", "Zn", "Zn", "Zn", "Zn", "S", "S", "S", "S", "S", "S", "S", "S", "Zn", "Zn", "Zn", "Zn", "S", "S", "S", "S", "Zn", "Zn", "Zn", "Zn", "S", "S", "S", "S", "Zn", "Zn", "Zn", "Zn", "S", "S", "S", "S", "Zn", "Zn", "Zn", "Zn", "S", "S", "S", "S", "Zn", "Zn", "Zn", "Zn", "S", "S", "S", "S", "Zn", "Zn", "Zn", "Zn", "S", "S", "S", "S", "Zn", "Zn", "Zn", "Zn", "S", "S", "S", "S", "Zn", "Zn", "Zn", "Zn", "Zn", "Zn", "S", "S", "Zn", "Zn", "S", "S", "S", "Zn", "S", "Zn", "S", "S", "Zn", "Zn", "Sn", "Sn", "Rh", "Sn", "Rh", "Rh", "Sn", "Sn", "Sn", "Rh", "Rh", "Rh", "Rh", "Rh", "Rh", "Sn", "Sn", "Sn", "Sn", "Sn", "Sn", "Rh", "Rh", "Rh", "Rh", "Rh", "Rh", "Sn", "Sn", "Sn", "Sn", "Sn", "Sn", "Rh", "Rh", "Rh", "Rh", "Rh", "Rh", "Sn", "Sn", "Sn", "Sn", "Sn", "Sn", "Rh", "Rh", "Rh", "Rh", "Rh", "Rh", "Sn", "Sn", "Sn"], "cartesian_positions_angstrom": [[-14.9, 4.414, -15.906], [-9.83, 4.38, -15.832], [-12.326, 5.469, -15.849], [-2.165, 5.384, -15.763], [-4.77, 4.359, -15.672], [-7.216, 5.392, -15.543], [-13.408, 2.779, -14.282], [-8.38, 2.716, -14.156], [-3.193, 2.688, -14.208], [-0.641, 1.775, -14.153], [-10.863, 1.786, -14.16], [-5.732, 1.655, -13.859], [-11.007, 4.488, -13.432], [-0.629, 4.475, -13.432], [-13.402, 0.147, -13.367], [-8.504, 5.451, -13.218], [-3.087, 5.452, -13.228], [-5.661, 4.228, -13.082], [-2.179, 2.756, -11.537], [-13.306, 2.652, -11.516], [-9.219, 2.742, -11.448], [-7.423, 4.235, -11.325], [-4.055, 4.146, -11.288], [-0.084, 3.858, -11.206], [-11.289, 3.849, -11.181], [-5.718, 1.568, -9.595], [-1.984, 1.362, -9.608], [-9.444, 1.351, -9.557], [-13.331, 1.291, -9.577], [-0.064, 5.427, -9.499], [-11.369, 5.423, -9.481], [-3.979, 5.537, -9.374], [-7.451, 5.531, -9.352], [-5.708, 2.704, -7.626], [-1.92, 2.708, -7.674], [-13.336, 2.69, -7.669], [-9.509, 2.716, -7.646], [-0.004, 4.042, -7.62], [-11.428, 4.04, -7.604], [-3.808, 4.069, -7.588], [-7.613, 4.062, -7.576], [-13.337, 1.355, -5.735], [-9.53, 1.362, -5.727], [-5.711, 1.358, -5.704], [-1.898, 1.366, -5.739], [-11.431, 0.008, -5.708], [-7.618, 0.023, -5.692], [-3.804, 0.02, -5.696], [-0.004, 0.003, -5.715], [-11.43, 4.041, -3.81], [-7.62, 4.041, -3.81], [-3.81, 4.041, -3.81], [0.0, 4.041, -3.81], [-9.525, 2.694, -3.81], [-5.715, 2.694, -3.81], [-1.905, 2.694, -3.81], [-13.335, 2.694, -3.81], [-9.525, 1.347, -1.905], [-5.715, 1.347, -1.905], [-1.905, 1.347, -1.905], [-13.335, 1.347, -1.905], [-7.62, 0.0, -1.905], [-3.81, 0.0, -1.905], [0.0, 0.0, -1.905], [-11.43, 0.0, -1.905], [-7.62, 4.041, 0.0], [-3.81, 4.041, 0.0], [0.0, 4.041, 0.0], [-11.43, 4.041, 0.0], [-5.715, 2.694, 0.0], [-1.905, 2.694, 0.0], [-13.335, 2.694, 0.0], [-9.525, 2.694, 0.0], [-5.715, 1.347, 1.905], [-1.905, 1.347, 1.905], [-13.335, 1.347, 1.905], [-9.525, 1.347, 1.905], [-3.81, 0.0, 1.905], [0.0, 0.0, 1.905], [-11.43, 0.0, 1.905], [-7.62, 0.0, 1.905], [-3.81, 4.041, 3.81], [0.0, 4.041, 3.81], [-11.43, 4.041, 3.81], [-7.62, 4.041, 3.81], [-1.905, 2.694, 3.81], [-13.335, 2.694, 3.81], [-9.525, 2.694, 3.81], [-5.715, 2.694, 3.81], [-1.905, 1.329, 5.698], [-13.329, 1.358, 5.735], [-9.538, 1.356, 5.728], [-5.718, 1.328, 5.694], [0.008, 0.001, 5.708], [-11.434, -0.003, 5.717], [-7.633, 0.002, 5.706], [-3.812, -0.015, 5.729], [-3.815, 3.994, 7.625], [-15.244, 4.017, 7.594], [-7.626, 4.02, 7.59], [-11.437, 4.101, 7.671], [-5.714, 2.666, 7.596], [-1.919, 2.661, 7.605], [-9.548, 2.716, 7.628], [-13.322, 2.713, 7.642], [-7.624, 5.394, 9.456], [-0.01, 5.392, 9.459], [-5.671, 1.227, 9.425], [-1.967, 1.219, 9.438], [-3.824, 5.164, 9.651], [-11.433, 0.164, 9.538], [-9.484, 1.448, 9.588], [-13.389, 1.443, 9.612], [-3.835, 3.667, 11.559], [-5.809, 2.316, 11.435], [-0.262, 4.134, 11.394], [-1.869, 2.349, 11.425], [-11.44, 4.18, 11.422], [-7.382, 4.149, 11.398], [-9.416, 2.98, 11.448], [-13.468, 2.983, 11.466], [-3.849, 0.797, 13.22], [-9.011, 1.043, 13.376], [-6.492, 5.539, 13.318], [-13.881, 1.001, 13.418], [-1.099, 5.475, 13.364], [-11.387, 5.307, 13.541], [-6.381, 2.799, 14.252], [-1.273, 2.75, 14.258], [-11.438, 2.757, 14.403], [-13.9, 3.78, 14.499], [-8.841, 3.848, 14.545], [-3.753, 3.79, 14.353], [-4.838, 1.092, 15.778], [-14.977, 1.135, 15.905], [-9.946, 1.11, 15.935], [-2.229, 5.486, 15.848], [-7.318, 5.519, 15.918], [-12.414, 5.457, 16.02], [-9.849, 3.678, 16.954], [-14.97, 3.678, 16.883], [-4.798, 3.678, 16.811], [-12.472, 2.644, 17.024], [-2.354, 2.621, 16.905], [-7.401, 2.607, 16.972], [-11.42, 5.314, 18.464], [-1.301, 5.321, 18.359], [-6.358, 5.301, 18.395], [-14.066, 1.002, 18.494], [-3.92, 0.987, 18.418], [-8.955, 0.984, 18.523], [-11.496, 2.746, 19.473], [-1.389, 2.752, 19.379], [-6.434, 2.752, 19.436], [-13.973, 3.829, 19.48], [-3.847, 3.822, 19.471], [-8.872, 3.818, 19.557], [-9.925, 1.126, 21.001], [-15.072, 1.127, 20.927], [-4.892, 1.112, 20.928], [-12.399, 5.438, 21.032], [-2.291, 5.444, 20.98], [-7.331, 5.449, 21.08], [-9.846, 3.672, 22.038], [-14.983, 3.71, 21.905], [-4.827, 3.666, 21.967], [-12.502, 2.62, 22.021], [-2.362, 2.613, 21.978], [-7.42, 2.592, 22.128], [-11.428, 5.326, 23.493], [-1.325, 5.364, 23.47], [-6.361, 5.262, 23.581], [-14.076, 1.005, 23.524], [-3.936, 0.974, 23.564], [-8.942, 0.926, 23.698]]}}, {"contact_face": "(201)", "contact_strains_percent": [4.5, -0.8], "area_angstrom2": 61.6, "formula": "Rh23S39Sn24Zn38", "electron_barrier_eV": 1.79, "hole_barrier_eV": 1.57, "interface_energy_J_per_m2": 1.28, "rough_electron_barriers_at_the_semiconductors_upper_and_lower_faces_from_the_field_in_its_middle_eV": [2.03, 1.54], "k_mesh": [6, 2, 1], "largest_force_eV_per_angstrom": 0.058, "relaxation_settled": true, "thickest_mixed_layer_angstrom": 0.0, "contact_atoms": 47, "contact_atoms_over_3.6_angstrom_from_the_semiconductors": 32, "structure_from_the_learned_potential": {"lattice_angstrom": [[0.0, 5.388, 0.0], [-11.43, 0.0, 0.0], [-4.376, -2.369, 38.654]], "species": ["Sn", "Rh", "Sn", "Rh", "Sn", "Rh", "Rh", "Sn", "Rh", "Rh", "Sn", "Sn", "Sn", "Rh", "Rh", "Sn", "Zn", "Zn", "S", "S", "Zn", "S", "S", "S", "S", "Zn", "Zn", "Zn", "Zn", "Zn", "Zn", "S", "S", "S", "S", "S", "S", "Zn", "Zn", "Zn", "S", "S", "S", "Zn", "Zn", "Zn", "S", "S", "S", "Zn", "Zn", "Zn", "S", "S", "S", "Zn", "Zn", "Zn", "S", "S", "S", "Zn", "Zn", "Zn", "S", "S", "S", "Zn", "Zn", "Zn", "S", "S", "S", "Zn", "Zn", "Zn", "S", "S", "S", "Zn", "Zn", "Zn", "Zn", "Zn", "Zn", "S", "S", "S", "S", "Zn", "S", "S", "Zn", "Rh", "Sn", "Sn", "Sn", "Rh", "Sn", "Rh", "Sn", "Rh", "Rh", "Sn", "Rh", "Sn", "Rh", "Sn", "Sn", "Rh", "Rh", "Sn", "Sn", "Rh", "Rh", "Sn", "Sn", "Rh", "Rh", "Sn", "Sn", "Rh", "Rh", "Sn"], "cartesian_positions_angstrom": [[-2.593, 2.285, -16.45], [-8.156, 1.196, -16.392], [-11.015, 1.362, -16.138], [-5.237, 2.407, -16.227], [-9.125, 4.075, -16.006], [-3.445, 5.086, -16.005], [-0.447, 3.985, -15.772], [-6.101, 4.974, -15.676], [-1.446, 1.27, -14.113], [-9.839, 2.476, -14.037], [-7.222, 2.255, -14.047], [-2.228, 4.011, -13.857], [-4.134, 1.201, -13.759], [-7.988, 5.023, -13.685], [-4.969, 3.779, -13.585], [-10.639, 5.269, -13.35], [-1.695, 2.226, -11.711], [-9.498, 2.634, -11.461], [-7.724, 4.208, -11.417], [-3.721, 3.928, -11.4], [-5.81, 2.92, -11.271], [0.004, 3.949, -11.254], [-5.722, 1.371, -9.58], [-1.885, 1.32, -9.565], [-9.545, 1.357, -9.517], [-3.807, 5.41, -9.593], [-7.646, 5.452, -9.468], [0.004, 5.369, -9.431], [-1.92, 2.702, -7.658], [-5.698, 2.694, -7.63], [-9.523, 2.703, -7.61], [-3.814, 4.065, -7.665], [-7.608, 4.04, -7.624], [-0.004, 4.026, -7.558], [-1.915, 1.364, -5.737], [-9.519, 1.347, -5.715], [-5.709, 1.351, -5.728], [-11.439, 0.021, -5.687], [-7.612, 0.002, -5.708], [-3.806, -0.005, -5.722], [-11.43, 4.041, -3.81], [-7.62, 4.041, -3.81], [-3.81, 4.041, -3.81], [-9.525, 2.694, -3.81], [-5.715, 2.694, -3.81], [-1.905, 2.694, -3.81], [-9.525, 1.347, -1.905], [-5.715, 1.347, -1.905], [-1.905, 1.347, -1.905], [-7.62, 0.0, -1.905], [-3.81, 0.0, -1.905], [-11.43, 0.0, -1.905], [-7.62, 4.041, 0.0], [-3.81, 4.041, 0.0], [-11.43, 4.041, 0.0], [-5.715, 2.694, 0.0], [-1.905, 2.694, 0.0], [-9.525, 2.694, 0.0], [-5.715, 1.347, 1.905], [-1.905, 1.347, 1.905], [-9.525, 1.347, 1.905], [-3.81, 0.0, 1.905], [-11.43, 0.0, 1.905], [-7.62, 0.0, 1.905], [-3.81, 4.041, 3.81], [-11.43, 4.041, 3.81], [-7.62, 4.041, 3.81], [-1.905, 2.694, 3.81], [-9.525, 2.694, 3.81], [-5.715, 2.694, 3.81], [-1.916, 1.34, 5.71], [-9.516, 1.351, 5.717], [-5.715, 1.355, 5.72], [-11.425, 0.018, 5.699], [-7.608, -0.003, 5.727], [-3.827, -0.008, 5.729], [-0.005, 4.02, 7.579], [-7.612, 4.046, 7.636], [-3.823, 4.042, 7.65], [-1.92, 2.698, 7.599], [-9.504, 2.702, 7.624], [-5.731, 2.648, 7.684], [-3.937, 5.527, 9.442], [-11.418, 5.346, 9.466], [-7.487, 5.443, 9.52], [-9.502, 1.271, 9.497], [-1.91, 1.332, 9.513], [-5.728, 1.482, 9.65], [-11.405, 3.863, 11.299], [-2.093, 2.804, 11.262], [-7.419, 3.966, 11.372], [-3.767, 4.432, 11.558], [-9.506, 2.286, 11.554], [-5.604, 4.17, 13.123], [-0.228, 0.316, 13.097], [-6.611, 1.544, 13.375], [-8.639, 4.324, 13.506], [-2.851, 5.413, 13.497], [-3.468, 2.62, 13.87], [-9.378, 1.499, 13.928], [-4.698, 5.328, 15.422], [-10.342, 4.28, 15.488], [-7.334, 5.305, 15.631], [-1.603, 4.376, 15.676], [-5.497, 2.7, 15.891], [-11.247, 1.759, 15.865], [-2.558, 1.565, 16.141], [-8.153, 2.566, 16.116], [-9.217, 5.307, 17.666], [-3.382, 4.252, 17.689], [-0.45, 5.433, 17.916], [-6.185, 4.342, 17.981], [-4.358, 1.684, 18.097], [-10.096, 2.752, 18.202], [-7.153, 1.536, 18.377], [-1.338, 2.617, 18.441], [-2.362, 5.297, 19.951], [-7.969, 4.255, 19.952], [-5.033, 5.432, 20.152], [-10.768, 4.378, 20.273], [-8.95, 1.675, 20.357], [-3.255, 2.743, 20.448], [-0.313, 1.54, 20.663], [-5.922, 2.601, 20.664]]}, "structure_relaxed_in_r2scan": {"lattice_angstrom": [[0.0, 5.388, 0.0], [-11.43, 0.0, 0.0], [-4.353, -2.352, 38.663]], "species": ["Sn", "Rh", "Sn", "Rh", "Sn", "Rh", "Rh", "Sn", "Rh", "Rh", "Sn", "Sn", "Sn", "Rh", "Rh", "Sn", "Zn", "Zn", "S", "S", "Zn", "S", "S", "S", "S", "Zn", "Zn", "Zn", "Zn", "Zn", "Zn", "S", "S", "S", "S", "S", "S", "Zn", "Zn", "Zn", "S", "S", "S", "Zn", "Zn", "Zn", "S", "S", "S", "Zn", "Zn", "Zn", "S", "S", "S", "Zn", "Zn", "Zn", "S", "S", "S", "Zn", "Zn", "Zn", "S", "S", "S", "Zn", "Zn", "Zn", "S", "S", "S", "Zn", "Zn", "Zn", "S", "S", "S", "Zn", "Zn", "Zn", "Zn", "Zn", "Zn", "S", "S", "S", "S", "Zn", "S", "S", "Zn", "Rh", "Sn", "Sn", "Sn", "Rh", "Sn", "Rh", "Sn", "Rh", "Rh", "Sn", "Rh", "Sn", "Rh", "Sn", "Sn", "Rh", "Rh", "Sn", "Sn", "Rh", "Rh", "Sn", "Sn", "Rh", "Rh", "Sn", "Sn", "Rh", "Rh", "Sn"], "cartesian_positions_angstrom": [[-2.622, 2.27, -16.472], [-8.166, 1.178, -16.389], [-11.02, 1.336, -16.132], [-5.265, 2.419, -16.227], [-9.13, 4.056, -16.006], [-3.464, 5.076, -16.03], [-0.476, 3.903, -15.786], [-6.118, 4.97, -15.696], [-1.444, 1.304, -14.088], [-9.85, 2.482, -14.032], [-7.231, 2.234, -14.066], [-2.238, 4.044, -13.875], [-4.137, 1.219, -13.789], [-7.986, 5.012, -13.667], [-4.975, 3.806, -13.583], [-10.654, 5.252, -13.35], [-1.698, 2.26, -11.697], [-9.493, 2.656, -11.458], [-7.706, 4.191, -11.405], [-3.712, 3.933, -11.418], [-5.794, 2.917, -11.269], [0.008, 3.962, -11.22], [-5.712, 1.363, -9.573], [-1.878, 1.321, -9.556], [-9.531, 1.365, -9.512], [-3.795, 5.4, -9.602], [-7.64, 5.446, -9.47], [0.014, 5.383, -9.412], [-1.913, 2.704, -7.66], [-5.693, 2.696, -7.631], [-9.515, 2.712, -7.607], [-3.809, 4.063, -7.662], [-7.602, 4.044, -7.618], [0.002, 4.027, -7.551], [-1.914, 1.359, -5.735], [-9.516, 1.346, -5.715], [-5.707, 1.35, -5.729], [-11.437, 0.023, -5.685], [-7.611, 0.001, -5.707], [-3.804, -0.009, -5.724], [-11.43, 4.041, -3.81], [-7.62, 4.041, -3.81], [-3.81, 4.041, -3.81], [-9.525, 2.694, -3.81], [-5.715, 2.694, -3.81], [-1.905, 2.694, -3.81], [-9.525, 1.347, -1.905], [-5.715, 1.347, -1.905], [-1.905, 1.347, -1.905], [-7.62, 0.0, -1.905], [-3.81, 0.0, -1.905], [-11.43, 0.0, -1.905], [-7.62, 4.041, 0.0], [-3.81, 4.041, 0.0], [-11.43, 4.041, 0.0], [-5.715, 2.694, 0.0], [-1.905, 2.694, 0.0], [-9.525, 2.694, 0.0], [-5.715, 1.347, 1.905], [-1.905, 1.347, 1.905], [-9.525, 1.347, 1.905], [-3.81, 0.0, 1.905], [-11.43, 0.0, 1.905], [-7.62, 0.0, 1.905], [-3.81, 4.041, 3.81], [-11.43, 4.041, 3.81], [-7.62, 4.041, 3.81], [-1.905, 2.694, 3.81], [-9.525, 2.694, 3.81], [-5.715, 2.694, 3.81], [-1.917, 1.342, 5.706], [-9.52, 1.353, 5.719], [-5.72, 1.355, 5.718], [-11.426, 0.018, 5.7], [-7.614, -0.005, 5.73], [-3.831, -0.007, 5.726], [-0.006, 4.02, 7.572], [-7.62, 4.046, 7.638], [-3.831, 4.047, 7.638], [-1.928, 2.709, 7.594], [-9.51, 2.696, 7.64], [-5.736, 2.658, 7.675], [-3.947, 5.534, 9.433], [-11.44, 5.339, 9.466], [-7.494, 5.45, 9.518], [-9.518, 1.265, 9.506], [-1.922, 1.335, 9.489], [-5.737, 1.496, 9.638], [-11.441, 3.836, 11.277], [-2.146, 2.775, 11.269], [-7.432, 3.98, 11.405], [-3.776, 4.453, 11.534], [-9.517, 2.308, 11.559], [-5.588, 4.232, 13.096], [-0.202, 0.24, 13.12], [-6.591, 1.586, 13.442], [-8.612, 4.368, 13.536], [-2.838, 5.4, 13.461], [-3.458, 2.608, 13.859], [-9.377, 1.514, 13.938], [-4.67, 5.306, 15.439], [-10.312, 4.22, 15.504], [-7.302, 5.334, 15.656], [-1.602, 4.345, 15.671], [-5.5, 2.716, 15.903], [-11.266, 1.749, 15.844], [-2.566, 1.539, 16.118], [-8.148, 2.582, 16.138], [-9.227, 5.322, 17.671], [-3.376, 4.228, 17.708], [-0.459, 5.43, 17.895], [-6.182, 4.346, 18.006], [-4.349, 1.672, 18.098], [-10.088, 2.745, 18.202], [-7.128, 1.529, 18.369], [-1.324, 2.611, 18.441], [-2.368, 5.3, 19.95], [-7.992, 4.248, 19.96], [-5.033, 5.425, 20.164], [-10.769, 4.369, 20.276], [-8.939, 1.673, 20.341], [-3.241, 2.737, 20.472], [-0.302, 1.52, 20.665], [-5.904, 2.611, 20.662]]}}, {"contact_face": "(100)", "contact_strains_percent": [4.5, -1.4], "area_angstrom2": 82.1, "formula": "Rh32S52Sn33Zn49", "electron_barrier_eV": 1.61, "hole_barrier_eV": 1.75, "interface_energy_J_per_m2": 1.3, "rough_electron_barriers_at_the_semiconductors_upper_and_lower_faces_from_the_field_in_its_middle_eV": [1.48, 1.73], "k_mesh": [4, 4, 1], "largest_force_eV_per_angstrom": 0.102, "relaxation_settled": true, "thickest_mixed_layer_angstrom": 0.0, "contact_atoms": 65, "contact_atoms_over_3.6_angstrom_from_the_semiconductors": 44, "structure_from_the_learned_potential": {"lattice_angstrom": [[-7.62, 0.0, 0.0], [-3.81, -10.776, 0.0], [-3.526, -3.426, 38.835]], "species": ["Sn", "Sn", "Sn", "Rh", "Rh", "Rh", "Rh", "Rh", "Rh", "Sn", "Sn", "Sn", "Sn", "Rh", "Rh", "Sn", "Sn", "S", "Zn", "Zn", "S", "S", "Zn", "S", "S", "S", "Zn", "S", "S", "Zn", "Zn", "Zn", "Zn", "Zn", "Zn", "S", "Zn", "S", "S", "S", "S", "S", "S", "S", "Zn", "Zn", "Zn", "Zn", "S", "S", "S", "S", "Zn", "Zn", "Zn", "Zn", "S", "S", "S", "S", "Zn", "Zn", "Zn", "Zn", "S", "S", "S", "S", "Zn", "Zn", "Zn", "Zn", "S", "S", "S", "S", "Zn", "Zn", "Zn", "Zn", "S", "S", "S", "S", "Zn", "Zn", "Zn", "Zn", "S", "S", "S", "S", "Zn", "Zn", "Zn", "Zn", "S", "S", "S", "S", "Zn", "Zn", "Zn", "Zn", "Zn", "Zn", "Zn", "S", "Zn", "S", "S", "S", "S", "Zn", "S", "S", "S", "Zn", "Sn", "Sn", "Sn", "Rh", "Rh", "Rh", "Sn", "Sn", "Rh", "Sn", "Rh", "Rh", "Sn", "Sn", "Sn", "Rh", "Rh", "Rh", "Rh", "Rh", "Rh", "Sn", "Sn", "Sn", "Sn", "Sn", "Sn", "Rh", "Rh", "Rh", "Rh", "Rh", "Rh", "Sn", "Sn", "Sn", "Sn", "Sn", "Sn", "Rh", "Rh", "Rh", "Rh", "Rh", "Rh", "Sn", "Sn", "Sn"], "cartesian_positions_angstrom": [[-6.632, -5.659, -15.847], [-10.38, -9.277, -15.775], [-2.669, -2.023, -15.763], [-3.82, -6.85, -15.751], [-7.778, -10.395, -15.722], [-7.756, -3.23, -15.67], [-2.926, -4.291, -14.36], [-6.535, -7.877, -14.254], [-6.716, -0.561, -14.152], [-9.15, -6.739, -14.22], [-5.502, -3.128, -14.042], [-5.415, -10.351, -13.936], [-4.746, -6.02, -13.399], [-3.518, -1.368, -13.374], [-7.317, -5.069, -13.265], [-8.534, -9.8, -13.206], [-1.438, -3.116, -12.547], [-7.409, -1.221, -11.771], [-5.921, -8.178, -11.64], [-9.392, -7.989, -11.39], [-7.577, -6.487, -11.325], [-3.846, -6.924, -11.22], [-5.694, -2.526, -11.004], [-3.662, -1.596, -11.058], [-1.86, -3.988, -9.669], [-5.754, -9.427, -9.653], [-7.648, 0.027, -9.679], [-9.536, -9.408, -9.526], [-5.711, -4.105, -9.394], [-3.72, -5.334, -9.488], [-3.83, 0.021, -9.462], [-7.677, -5.34, -9.337], [-1.912, -2.697, -7.729], [-5.689, -8.096, -7.686], [-9.548, -8.102, -7.582], [-7.626, -1.317, -7.735], [-5.71, -2.658, -7.561], [-3.801, -6.724, -7.607], [-3.805, -1.331, -7.568], [-7.622, -6.79, -7.56], [-9.536, -9.452, -5.698], [-5.698, -9.418, -5.746], [-5.723, -4.042, -5.695], [-1.9, -4.01, -5.758], [-7.632, -5.38, -5.699], [-3.799, -5.372, -5.705], [-3.794, 0.02, -5.689], [-0.011, -0.026, -5.753], [-7.62, -6.735, -3.81], [-3.81, -6.735, -3.81], [-3.81, -1.347, -3.81], [-7.62, -1.347, -3.81], [-5.715, -2.694, -3.81], [-1.905, -2.694, -3.81], [-5.715, -8.082, -3.81], [-9.525, -8.082, -3.81], [-5.715, -4.041, -1.905], [-1.905, -4.041, -1.905], [-5.715, -9.429, -1.905], [-9.525, -9.429, -1.905], [-3.81, 0.0, -1.905], [0.0, 0.0, -1.905], [-3.81, -5.388, -1.905], [-7.62, -5.388, -1.905], [-3.81, -1.347, 0.0], [-7.62, -1.347, 0.0], [-3.81, -6.735, 0.0], [-7.62, -6.735, 0.0], [-5.715, -8.082, 0.0], [-9.525, -8.082, 0.0], [-1.905, -2.694, 0.0], [-5.715, -2.694, 0.0], [-5.715, -9.429, 1.905], [-9.525, -9.429, 1.905], [-1.905, -4.041, 1.905], [-5.715, -4.041, 1.905], [-3.81, -5.388, 1.905], [-7.62, -5.388, 1.905], [0.0, 0.0, 1.905], [-3.81, 0.0, 1.905], [-3.81, -6.735, 3.81], [-7.62, -6.735, 3.81], [-7.62, -1.347, 3.81], [-3.81, -1.347, 3.81], [-1.905, -2.694, 3.81], [-5.715, -2.694, 3.81], [-9.525, -8.082, 3.81], [-5.715, -8.082, 3.81], [-1.905, -4.045, 5.732], [-5.707, -4.057, 5.692], [-9.533, -9.418, 5.738], [-5.714, -9.411, 5.734], [-0.011, 0.009, 5.72], [-3.809, 0.024, 5.699], [-7.619, -5.39, 5.699], [-3.799, -5.408, 5.728], [-7.596, -6.739, 7.588], [-3.816, -1.354, 7.585], [-3.789, -6.746, 7.65], [-7.657, -1.349, 7.635], [-5.739, -2.663, 7.541], [-1.931, -2.692, 7.635], [-9.496, -8.091, 7.679], [-5.694, -8.099, 7.68], [-7.658, -5.374, 9.453], [-3.694, -0.026, 9.473], [-3.895, -5.38, 9.518], [-5.756, -3.95, 9.46], [-7.635, -0.023, 9.547], [-9.478, -9.53, 9.54], [-1.974, -4.04, 9.583], [-5.678, -9.406, 9.609], [-7.975, -6.77, 11.241], [-5.482, -2.416, 11.172], [-4.515, -6.428, 11.492], [-3.471, -1.274, 11.502], [-7.222, -0.942, 11.728], [-6.17, -8.378, 11.749], [-1.953, -3.331, 12.113], [-9.498, -9.253, 12.209], [-6.545, -5.432, 12.779], [-7.146, -2.927, 13.05], [-7.283, -10.316, 13.13], [-3.697, -7.685, 13.207], [-4.906, -9.98, 14.147], [-4.831, -2.81, 14.288], [-6.472, -7.618, 14.43], [-9.108, -6.691, 14.421], [-2.578, -4.146, 14.525], [-6.366, -0.473, 14.556], [-4.466, -6.033, 15.3], [-8.33, -2.333, 15.33], [-8.263, -9.58, 15.405], [-7.284, -4.892, 15.427], [-3.286, -1.228, 15.628], [-3.337, -8.534, 15.742], [-4.416, -3.835, 16.915], [-0.571, -0.246, 17.02], [-8.197, -7.392, 16.983], [-1.844, -4.866, 17.038], [-5.654, -1.306, 17.006], [-5.666, -8.51, 17.012], [-2.478, -1.91, 17.994], [-10.053, -9.108, 18.058], [-6.308, -5.502, 17.874], [-3.599, -6.621, 18.046], [-7.424, -3.066, 18.026], [-7.437, -10.216, 18.062], [-2.495, -4.106, 19.528], [-6.289, -0.564, 19.545], [-6.315, -7.677, 19.496], [-8.884, -6.644, 19.577], [-5.077, -3.098, 19.554], [-5.069, -10.281, 19.566], [-4.394, -6.023, 20.5], [-8.191, -2.478, 20.511], [-8.191, -9.652, 20.523], [-7.076, -4.916, 20.602], [-3.275, -1.324, 20.586], [-3.318, -8.48, 20.553], [-4.322, -3.84, 22.044], [-0.538, -0.251, 22.048], [-8.24, -7.451, 22.039], [-1.804, -4.906, 22.205], [-5.591, -1.35, 22.165], [-5.638, -8.43, 22.062]]}, "structure_relaxed_in_r2scan": {"lattice_angstrom": [[-7.62, 0.0, 0.0], [-3.81, -10.776, 0.0], [-3.542, -3.434, 38.838]], "species": ["Sn", "Sn", "Sn", "Rh", "Rh", "Rh", "Rh", "Rh", "Rh", "Sn", "Sn", "Sn", "Sn", "Rh", "Rh", "Sn", "Sn", "S", "Zn", "Zn", "S", "S", "Zn", "S", "S", "S", "Zn", "S", "S", "Zn", "Zn", "Zn", "Zn", "Zn", "Zn", "S", "Zn", "S", "S", "S", "S", "S", "S", "S", "Zn", "Zn", "Zn", "Zn", "S", "S", "S", "S", "Zn", "Zn", "Zn", "Zn", "S", "S", "S", "S", "Zn", "Zn", "Zn", "Zn", "S", "S", "S", "S", "Zn", "Zn", "Zn", "Zn", "S", "S", "S", "S", "Zn", "Zn", "Zn", "Zn", "S", "S", "S", "S", "Zn", "Zn", "Zn", "Zn", "S", "S", "S", "S", "Zn", "Zn", "Zn", "Zn", "S", "S", "S", "S", "Zn", "Zn", "Zn", "Zn", "Zn", "Zn", "Zn", "S", "Zn", "S", "S", "S", "S", "Zn", "S", "S", "S", "Zn", "Sn", "Sn", "Sn", "Rh", "Rh", "Rh", "Sn", "Sn", "Rh", "Sn", "Rh", "Rh", "Sn", "Sn", "Sn", "Rh", "Rh", "Rh", "Rh", "Rh", "Rh", "Sn", "Sn", "Sn", "Sn", "Sn", "Sn", "Rh", "Rh", "Rh", "Rh", "Rh", "Rh", "Sn", "Sn", "Sn", "Sn", "Sn", "Sn", "Rh", "Rh", "Rh", "Rh", "Rh", "Rh", "Sn", "Sn", "Sn"], "cartesian_positions_angstrom": [[-6.592, -5.628, -15.867], [-10.372, -9.26, -15.787], [-2.673, -2.013, -15.761], [-3.788, -6.823, -15.745], [-7.753, -10.362, -15.735], [-7.753, -3.205, -15.672], [-2.936, -4.274, -14.364], [-6.523, -7.842, -14.291], [-6.777, -0.567, -14.173], [-9.111, -6.723, -14.251], [-5.487, -3.126, -14.064], [-5.431, -10.303, -13.976], [-4.731, -6.019, -13.412], [-3.52, -1.333, -13.368], [-7.298, -5.071, -13.25], [-8.576, -9.806, -13.237], [-1.42, -3.092, -12.589], [-7.417, -1.23, -11.772], [-5.908, -8.168, -11.639], [-9.381, -8.008, -11.344], [-7.562, -6.517, -11.324], [-3.835, -6.914, -11.233], [-5.683, -2.55, -11.046], [-3.651, -1.601, -11.054], [-1.858, -3.998, -9.63], [-5.759, -9.43, -9.647], [-7.669, 0.003, -9.683], [-9.548, -9.433, -9.505], [-5.705, -4.101, -9.396], [-3.716, -5.332, -9.472], [-3.832, 0.007, -9.462], [-7.668, -5.345, -9.347], [-1.911, -2.703, -7.714], [-5.698, -8.097, -7.687], [-9.55, -8.102, -7.578], [-7.629, -1.321, -7.719], [-5.711, -2.656, -7.566], [-3.807, -6.737, -7.6], [-3.804, -1.338, -7.557], [-7.625, -6.791, -7.559], [-9.536, -9.454, -5.692], [-5.701, -9.421, -5.74], [-5.724, -4.043, -5.696], [-1.901, -4.02, -5.745], [-7.634, -5.382, -5.702], [-3.802, -5.374, -5.707], [-3.794, 0.02, -5.69], [-0.013, -0.026, -5.753], [-7.62, -6.735, -3.81], [-3.81, -6.735, -3.81], [-3.81, -1.347, -3.81], [-7.62, -1.347, -3.81], [-5.715, -2.694, -3.81], [-1.905, -2.694, -3.81], [-5.715, -8.082, -3.81], [-9.525, -8.082, -3.81], [-5.715, -4.041, -1.905], [-1.905, -4.041, -1.905], [-5.715, -9.429, -1.905], [-9.525, -9.429, -1.905], [-3.81, 0.0, -1.905], [0.0, 0.0, -1.905], [-3.81, -5.388, -1.905], [-7.62, -5.388, -1.905], [-3.81, -1.347, 0.0], [-7.62, -1.347, 0.0], [-3.81, -6.735, 0.0], [-7.62, -6.735, 0.0], [-5.715, -8.082, 0.0], [-9.525, -8.082, 0.0], [-1.905, -2.694, 0.0], [-5.715, -2.694, 0.0], [-5.715, -9.429, 1.905], [-9.525, -9.429, 1.905], [-1.905, -4.041, 1.905], [-5.715, -4.041, 1.905], [-3.81, -5.388, 1.905], [-7.62, -5.388, 1.905], [0.0, 0.0, 1.905], [-3.81, 0.0, 1.905], [-3.81, -6.735, 3.81], [-7.62, -6.735, 3.81], [-7.62, -1.347, 3.81], [-3.81, -1.347, 3.81], [-1.905, -2.694, 3.81], [-5.715, -2.694, 3.81], [-9.525, -8.082, 3.81], [-5.715, -8.082, 3.81], [-1.898, -4.044, 5.73], [-5.707, -4.05, 5.698], [-9.534, -9.423, 5.734], [-5.71, -9.415, 5.733], [-0.01, 0.002, 5.733], [-3.807, 0.028, 5.693], [-7.614, -5.386, 5.692], [-3.797, -5.403, 5.726], [-7.587, -6.746, 7.57], [-3.812, -1.35, 7.572], [-3.786, -6.748, 7.642], [-7.651, -1.337, 7.673], [-5.736, -2.651, 7.546], [-1.926, -2.685, 7.63], [-9.492, -8.087, 7.669], [-5.684, -8.103, 7.684], [-7.658, -5.337, 9.401], [-3.682, -0.049, 9.479], [-3.887, -5.373, 9.507], [-5.752, -3.937, 9.465], [-7.61, -0.022, 9.624], [-9.46, -9.533, 9.522], [-1.974, -4.035, 9.558], [-5.665, -9.426, 9.603], [-7.946, -6.772, 11.164], [-5.482, -2.432, 11.223], [-4.523, -6.45, 11.463], [-3.466, -1.292, 11.482], [-7.199, -0.947, 11.876], [-6.105, -8.386, 11.743], [-1.947, -3.346, 12.131], [-9.348, -9.003, 12.131], [-6.541, -5.472, 12.784], [-7.139, -2.975, 13.084], [-7.291, -10.29, 13.098], [-3.71, -7.726, 13.187], [-4.966, -9.978, 14.21], [-4.842, -2.873, 14.324], [-6.455, -7.645, 14.43], [-9.138, -6.684, 14.466], [-2.583, -4.155, 14.537], [-6.446, -0.476, 14.419], [-4.475, -6.023, 15.325], [-8.345, -2.357, 15.344], [-8.319, -9.584, 15.363], [-7.293, -4.907, 15.421], [-3.294, -1.212, 15.584], [-3.332, -8.529, 15.729], [-4.413, -3.811, 16.944], [-0.561, -0.252, 16.987], [-8.19, -7.413, 16.974], [-1.845, -4.87, 17.051], [-5.657, -1.294, 16.959], [-5.658, -8.488, 17.018], [-2.498, -1.903, 17.965], [-10.052, -9.113, 18.045], [-6.322, -5.498, 17.871], [-3.59, -6.634, 18.04], [-7.422, -3.056, 17.997], [-7.408, -10.211, 18.04], [-2.51, -4.095, 19.524], [-6.281, -0.57, 19.524], [-6.341, -7.673, 19.499], [-8.897, -6.647, 19.586], [-5.082, -3.093, 19.551], [-5.067, -10.276, 19.557], [-4.396, -6.035, 20.486], [-8.194, -2.477, 20.478], [-8.186, -9.634, 20.496], [-7.087, -4.912, 20.601], [-3.291, -1.307, 20.591], [-3.306, -8.499, 20.543], [-4.325, -3.859, 22.031], [-0.514, -0.272, 22.021], [-8.203, -7.446, 22.041], [-1.809, -4.898, 22.197], [-5.583, -1.35, 22.139], [-5.617, -8.429, 22.058]]}}], "notes_on_the_results": {"notes": ["the search could add or remove atoms at the chemical potentials given, as if from a reservoir, and the interface energy includes what that gained; had the two crystals been their only source, with pure elements left over, the same cells would give 1.47 J/m², or less if those elements reacted in turn", "the calculated gap is 0.2 to 0.4 eV narrower than the measured one"]}, "run_times": ["structure search with the learned potential PET-MAD, 8 runs (88 to 175 atoms): 503 to 1,252 s each on 16 vCPUs (AMD EPYC).", "r²SCAN relaxation in our DFT code, 4 runs (124 to 175 atoms): 225 to 479 s each on 16 vCPUs (AMD EPYC, Intel Xeon).", "r²SCAN single point in our DFT code (162 atoms): 951 s on 16 vCPUs (AMD EPYC).", "r²SCAN single point in our DFT code, 2 runs (166 to 175 atoms): 140 to 163 s each on 60 vCPUs (AMD EPYC).", "r²SCAN single point in our DFT code (124 atoms): 136 s on 16 vCPUs (AMD EPYC)."]}